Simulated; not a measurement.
{"formula": "PrRu4P12", "space_group": "Im-3", "property": "relaxed structure and ground state", "method": {"name": "LAK", "program": "VASP 6.6.1", "in_general": "The crystal is relaxed with density functional theory in VASP, a plane-wave PAW code, using LAK, a meta-GGA functional, with spin. DFT starts from a learned potential's guess (PET-MAD or PET-OMat) where that lies near the starting structure, and from the starting structure too where the guess goes far. A few collinear magnetic orders are tried wherever a moment survives, and the relaxation keeps the starting symmetry unless such an order lowers it. All this is at 0 K, for perfectly ordered crystals, without zero-point energy, spin–orbit coupling, a Hubbard U or long-range dispersion forces. VASP gives the energies, forces and stresses, and our own optimiser moves the atoms and the cell, with the stress corrected for the finite cutoff.", "caveats": ["Holding 4f in the core can leave false steps in formation energy against La and Lu, which keep it in the valence. We haven't measured them in LAK. A frozen 4f shell overstates the lanthanides' contraction. In our r²SCAN tests against measured cells, insulators' volumes were typically 2% too large with Pr or Nd and 1 to 2% too small with Dy to Tm, against 0.5% too large with Y, La or Lu.", "Our PAW files hold the 4f electrons of Pr in the core, as those of a trivalent ion, so its 4f moments and levels are left out unless a method treats that shell by name."]}, "notes": ["Pr is calculated as trivalent, with its 4f electrons held in the core, so their moment and levels are left out.", "Holding 4f in the core can leave false steps in formation energy against La and Lu, which keep it in the valence. We haven't measured them in LAK. A frozen 4f shell overstates the lanthanides' contraction. In our r²SCAN tests against measured cells, insulators' volumes were typically 2% too large with Pr or Nd and 1 to 2% too small with Dy to Tm, against 0.5% too large with Y, La or Lu."], "values": {"volume_Å3_per_atom": 15.84, "density_g_per_cm3": 5.65, "formation_energy_eV_per_atom": -0.647, "band_gap_eV": 0.0, "magnetic_order_without_4f_moments": "none"}, "structure": {"cell": {"a": 8.136}, "sites": [["Pr", "2a", 0, 0, 0], ["Ru", "8c", 0.25, 0.25, 0.25], ["P", "24g", 0, 0.141, 0.3597]], "relaxed_in": "LAK", "starting_structure": "a calculated one from the Materials Project", "before_relaxation": {"space_group": "Im-3", "cell": {"a": 8.072}, "sites": [["Pr", "2a", 0, 0, 0], ["Ru", "8c", 0.25, 0.25, 0.25], ["P", "24g", 0, 0.1434, 0.3584]]}}, "notes_on_the_results": {"notes": ["Relaxed PrRu₄P₁₂: space group Im-3, 17 atoms in the primitive cell, 15.84 Å³ per atom, 5.65 g/cm³", "Neighbours: Pr has 12 P at 3.14 Å and 8 Ru at 3.52 Å. Ru has 6 P at 2.39 Å and 2 Pr at 3.52 Å [RuP₆ octahedron, angles 82 to 98°]. P has 2 P at 2.28 and 2.29 Å, 2 Ru at 2.39 Å and 1 Pr at 3.14 Å.", "Formation energy: −0.647 eV per atom, from double hcp Pr (space group P6_3/mmc, with weak antiferromagnetic 5d moments in LAK), hcp Ru (space group P6_3/mmc) and black P (space group Cmce; measured enthalpies usually start from red P or else from white P, which lies higher).", "Magnetism: no moments survive from a start with parallel spins. Pr's 4f moment is left out, since its 4f electrons are held in the core.", "Band gap (LAK): none, so it is a metal. The density of states at the Fermi level, averaged over about 0.1 eV, is 0.23 per eV per atom."]}, "run_times": {"this_calculation": ["The learned potential PET-OMat, first guess at the structure, which DFT may not use (17 atoms): 8 s on 4 vCPUs (AMD EPYC).", "VASP, LAK single point, 2 runs (17 atoms): 2.4 min (3×3×3 k-mesh, spin-polarised, light settings) and 4.1 min (6×6×6 k-mesh) on 4 vCPUs (Intel Xeon).", "The learned potential PET-OMat, finite-difference Hessian to precondition DFT's relaxation (17 atoms): 19 s on 4 vCPUs (AMD EPYC).", "VASP, LAK relaxation (17 atoms, 5×5×5 k-mesh, 4 steps): 7.5 min on 16 vCPUs (AMD EPYC).", "VASP, LAK single point with band energies (17 atoms, 6×6×6 k-mesh, bands at 35 k-points): 5.8 min on 16 vCPUs (AMD EPYC).", "Together these used 4.0 vCPU-hours."]}}